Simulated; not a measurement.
{"formula": "Cr2Ni3Pt3", "space_group": "Pmmm", "property": "magnetocrystalline anisotropy and orbital moments", "method": {"name": "r²SCAN with spin–orbit coupling, in the projected form, by second variation, summed by tetrahedra", "program": "dft", "known_error": "On 20 ferromagnetic metals in our tests, given their measured structures and orders, it had the measured easy direction for 16 and the anisotropy constant within a factor of two for 10, but another order can reverse its sign. r²SCAN has no unique form for spins that can tilt. On 60 random magnets with small cells, in the DFT code but with smearing, older PAW data and coarser k-meshes, the spin–orbit part in its multicollinear form, which we trust less, differed from the projected form's by a median of 21%, and had the other sign for 6. In the projected form, second variation came within 10% of self-consistent runs for 56 of the 58 of those that had both."}, "notes": ["These values belong to the calculated collinear order, which may well not be the real one, and another order would have others.", "The anisotropy field is 2K/M, the magnetic hardness is √(K/μ₀M²), and the bound on the energy product is for a coercivity as large as that field.", "With so heavy an element, second variation can be a third off a self-consistent result.", "The anisotropy is for 0 K, and includes the dipolar energy. We haven't tested the orbital moments against measurements.", "The remaining notes are on the crystal's structure and ground state.", "r²SCAN puts the magnetic metals Cr, Fe and Co too low in energy beside many of their compounds, so one that has been made can seem unstable, most of all where that element is among its competing phases.", "r²SCAN can give a metal moments that are too large, or that the real one lacks, and can choose the wrong order."], "caution": "The crystal's structure or ground state is in some doubt; see the notes after the results.", "values": {"anisotropy_constant_MJ_per_m3": 4.55, "anisotropy_energy_meV_per_magnetic_atom": 0.74, "easy_axis": "a", "hard_axis": "c", "direction_is_clear_of_the_k_point_error": true, "anisotropy_field_T": 22, "magnetic_hardness_parameter": 4.66, "bound_on_the_energy_product_kJ_per_m3": 52, "spin_magnetisation_T": 0.51, "orbital_moments_μB": {"spins along a": {"Cr": 0.071, "Ni1": 0.038, "Ni2": 0.011, "Pt1": 0.086, "Pt2": 0.099, "Pt3": 0.068}, "spins along b": {"Cr": 0.05, "Ni1": 0.035, "Ni2": -0.005, "Pt1": 0.093, "Pt2": 0.096, "Pt3": 0.063}}}, "structure": {"cell": {"a": 3.759, "b": 3.794, "c": 7.338}, "sites": [["Cr", "2q", 0, 0, 0.2443], ["Ni", "1b", 0.5, 0, 0], ["Ni", "2t", 0.5, 0.5, 0.2432], ["Pt", "1d", 0.5, 0, 0.5], ["Pt", "1e", 0, 0.5, 0], ["Pt", "1g", 0, 0.5, 0.5]], "relaxed_in": "r²SCAN", "starting_structure": "a calculated one from the Alexandria database"}, "ground_state": {"method": "r²SCAN", "program": "dft", "energy_above_hull_meV_per_atom": 79, "magnetic_order": "ferrimagnetic", "kind_of_order_is_decided_in_this_method": false}, "notes_on_the_results": {"notes": ["In the calculated order, spins are opposed in all of the Cr–Ni2 pairs at 2.67 Å and in none of the Ni2–Ni2 pairs at 3.57 Å. An element's sites are numbered as they come in the structure. The real crystal's pattern can be another.", "Spin–orbit coupling is added to the collinear state by second variation. In r²SCAN the spin moments within atomic spheres are Cr 2.94, Ni1 −0.39, Ni2 −0.53, Pt1 −0.09, Pt2 −0.13, Pt3 −0.10 μB. The magnetic atoms are taken to be those of Cr and Ni2.", "The easiest direction is a. Spins along b cost 0.74 meV per magnetic atom more, and along c, the hardest, 1.81. The barrier between the first two is K = 4.55 MJ/m³, to within about 0.18 from the k-points and how they are summed.", "In meV per magnetic atom, the energy along b less that along a is made of +0.69 from spin–orbit coupling in second variation with smearing, +0.06 from removing the smearing and +0.00 from the dipolar fields between the atoms (without a sample's shape). Half the change in each element's spin–orbit energy is Cr −0.10, Ni +0.12, Pt +0.62. That splits what two elements cause together equally between them, and would add up to the first part if second order were exact.", "Orbital moments are means over a site's atoms, projected on orthogonalised (Löwdin) atomic orbitals, in second variation, and positive where parallel to the atom's spin.", "The dipolar part is summed over the spin density of the run without spin–orbit coupling. It leaves out each atom's field on itself, taking an atom to be all the points that lie nearest to it.", "In its projected form, r²SCAN sees the spin density only along the direction that is being tested, so a tilt of the spins away from that direction has no exchange field.", "The finest k-mesh has 13,230 points. The directions' energies are summed on it by tetrahedra, which have no smearing but converge more slowly with the k-mesh. The density, the spin and orbital moments and the elements' shares have a Gaussian smearing of 0.1 eV. The PAW data and the cutoff, of 627 eV, are the defaults of the DFT code.", "The remaining notes are on the crystal's structure and ground state.", "The magnetic order is undecided, since the lowest states are too close to rank with confidence."]}, "run_times": {"this_property": ["r²SCAN single point (8 atoms, 490 k-points, spin-polarised): 24 s on 8 vCPUs (Intel Xeon).", "NumPy and SciPy, dipolar sum over the spin density: 2 s on 8 vCPUs (Intel Xeon).", "r²SCAN single point with force-theorem magnetic anisotropy, continued from the converged state, 2 runs (8 atoms, 490 k-points, spin-polarised): 3.2 min (3,920-point k-mesh for the non-self-consistent bands) and 6.5 min (13,230-point k-mesh for the non-self-consistent bands) on 8 vCPUs (Intel Xeon).", "Together these used 81 vCPU-minutes."]}}